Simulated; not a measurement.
{"formula": "CuHg(SeO3)2", "space_group": "P2_1/c", "property": "relaxed structure and ground state", "method": {"name": "PBEsol", "program": "VASP 6.6.1", "in_general": "The crystal is relaxed with density functional theory in VASP, a plane-wave PAW code, using PBEsol, a GGA functional, with spin. DFT starts from a learned potential's guess (PET-MAD or PET-OMat) where that lies near the starting structure, and from the starting structure too where the guess goes far. A few collinear magnetic orders are tried wherever a moment survives, and the relaxation keeps the starting symmetry unless such an order lowers it. All this is at 0 K, for perfectly ordered crystals, without zero-point energy, spin–orbit coupling, a Hubbard U or long-range dispersion forces. VASP gives the energies, forces and stresses, and our own optimiser moves the atoms and the cell, with the stress corrected for the finite cutoff."}, "caution": "Some of these results are doubtful; see the notes after them.", "structure": {"cell": {"a": 7.563, "b": 10.557, "c": 7.389, "beta": 94.47}, "sites": [["Cu", "4e", 0.1836, 0.0854, 0.4834], ["Hg", "4e", 0.2387, 0.057, 0.0165], ["Se", "4e", 0.068, 0.7213, 0.7405], ["Se", "4e", 0.4473, 0.6048, 0.1845], ["O", "4e", 0.0399, 0.6227, 0.9216], ["O", "4e", 0.0477, 0.615, 0.5601], ["O", "4e", 0.139, 0.2089, 0.2884], ["O", "4e", 0.2866, 0.0112, 0.7079], ["O", "4e", 0.3664, 0.0123, 0.3458], ["O", "4e", 0.4945, 0.6386, 0.4103]], "relaxed_in": "PBEsol", "starting_structure": "a measured one from the Crystallography Open Database", "before_relaxation": {"space_group": "P2_1/c", "cell": {"a": 7.583, "b": 10.367, "c": 7.413, "beta": 95.01}, "sites": [["Cu", "4e", 0.1831, 0.082, 0.4806], ["Hg", "4e", 0.2398, 0.055, 0.0091], ["Se", "4e", 0.0682, 0.7185, 0.7444], ["Se", "4e", 0.4515, 0.6086, 0.1905], ["O", "4e", 0.0391, 0.6163, 0.9184], ["O", "4e", 0.0493, 0.6152, 0.5646], ["O", "4e", 0.1355, 0.2121, 0.2869], ["O", "4e", 0.293, 0.0078, 0.7077], ["O", "4e", 0.3685, 0.0153, 0.3411], ["O", "4e", 0.4971, 0.6423, 0.4134]]}}, "values": {"volume_Å3_per_atom": 14.7, "density_g_per_cm3": 5.85, "formation_energy_eV_per_atom": -0.698, "band_gap_eV": 0.84, "least_direct_gap_eV": 0.84, "magnetic_order": "antiferromagnetic", "net_spin_moment_μB_per_formula_unit": 0.0, "largest_atomic_spin_moment_μB": 0.58}, "measured": ["Measured at an unlisted temperature: a = 7.583 Å, b = 10.367 Å, c = 7.413 Å and β = 95.01° (Cao et al., Dalton Transactions, 2015; COD 7035128). The relaxed volume is 1.3% larger. In the measured cell, the relaxed fractional coordinates put every atom within 0.08 Å of its measured place."], "notes_on_the_results": {"notes": ["Relaxed CuHg(SeO₃)₂: space group P2_1/c, 40 atoms in the primitive cell, 14.70 Å³ per atom, 5.85 g/cm³", "Neighbours: Cu has 5 O (4 at 1.92 to 1.95 and 1 at 2.48 Å). Hg has 6 O at 2.22 to 2.72 Å [2 more O at 2.98 to 3.05 Å]. Se1 and Se2 have 3 O at 1.72 to 1.74 Å [SeO₃ trigonal pyramid]. O1 has 1 Se at 1.72 Å and 2 Cu at 1.92 and 2.48 Å. O2 has 1 Se at 1.74 Å and 2 Hg at 2.28 and 2.36 Å. O3 and O5 have 1 Se at 1.73 to 1.74 Å, 1 Cu at 1.94 to 1.95 Å (Se–O–Cu 117 to 119°) and 1 Hg at 2.59 to 2.72 Å. O4 has 1 Se at 1.74 Å, 1 Cu at 1.94 Å (Se–O–Cu 116°) and 1 Hg at 2.39 Å. O6 has 1 Se at 1.72 Å and 1 Hg at 2.22 Å (Se–O–Hg 106°). The shortest Cu–Cu distance is 3.34 Å, Cu–Hg 3.52 Å and Hg–Hg 3.80 Å.", "Formation energy: −0.698 eV per atom, from fcc Cu (space group Fm-3m), solid Hg (space group R-3m), trigonal Se (space group P3_121) and O₂ molecules.", "Magnetism: antiferromagnetic, with no net moment. Spins are opposed in all of the Cu–Cu pairs at 3.34 Å. The spins form alternating (100) layers, 2.8 to 4.8 Å apart. The moments within atomic spheres, whose radii are about 0.4 of each atom's shortest bond and so grow with it, are Cu ±0.58, O1 ±0.08, O3 ±0.08, O4 ±0.06, O5 ±0.08 μB.", "This is the lowest state found from 13 collinear starts. On the structure relaxed from parallel spins, rougher runs with fewer k-points give the states these energies in meV per Cu, by the share of Cu–Cu pairs that are opposed: none at 3.34 Å, none at 5.07 Å and all at 5.10 Å, −4.3; none at 3.34 Å, half at 5.07 Å and all at 5.10 Å, −3.3; all at 3.34 Å, half at 5.07 Å and all at 5.10 Å, −3.2; this order (all at 3.34 Å, none at 5.07 Å and all at 5.10 Å), −2.6; parallel, 0. With the full k-points, and relaxed only where that promised a gain, this state lies 2.6 meV per Cu below parallel spins. Relaxing this order promised next to no gain, so its structure is the one to which the parallel start relaxed. The order that is lowest in the list has no final run to set against this one, so the pattern of the opposed spins is in doubt. The list leaves out further states, from −0.8 up.", "Band gap (PBEsol): 0.84 eV, direct, at the zone-boundary point k = (0.5, 0.5, 0). Here k is in the reciprocal axes of the conventional cell."], "on_the_method": {"caveats": ["Relaxing this order promised next to no gain, so its structure is the one to which the parallel start relaxed. The order that is lowest in the list has no final run to set against this one, so the pattern of the opposed spins is in doubt."]}}, "run_times": {"this_calculation": ["The learned potential PET-MAD, first guess at the structure, which DFT may not use (40 atoms): 31 s on 4 vCPUs (AMD EPYC).", "VASP, PBEsol single point, 22 runs: from 80 s (40 atoms, 16 k-points, light settings) to 58 min (80 atoms, 16 k-points, spin-polarised) on 32 vCPUs, summing to 6.4 h.", "The learned potential PET-OMat, finite-difference Hessian to precondition DFT's relaxation, 2 runs: 16 s (40 atoms) and 24 s (80 atoms) on 4 vCPUs (Intel Xeon).", "VASP, PBEsol relaxation, 2 runs (spin-polarised): 32 min (40 atoms, 3×3×3 k-mesh, 4 steps) and 77 min (80 atoms, 12 k-points, 3 steps) on 32 vCPUs (AMD EPYC).", "VASP, PBEsol single point with band energies (40 atoms, 32 k-points, bands at 156 k-points, spin-polarised): 62 min on 32 vCPUs (AMD EPYC).", "Together these used 295 vCPU-hours."]}}